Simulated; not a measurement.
{"what": "Modifying a surface, as before an etch: added HF, on bare β-Si₃N₄(10-10)", "coverage": "3 HF molecules in the cell, which is 2.3 per nm², or 1/2 for each (1×1) cell of the unreconstructed face", "series": "The coverage changes, through 1, 2, 3, 4, 6 and 9 in the cell.", "method": "Plane-wave PAW DFT in our DFT code, with a smooth cutoff centred on 570 eV, a Γ-centred 2×2 mesh, a dipole correction, and Gaussian smearing of 0.02 eV, extrapolated to zero. Slabs and gases were relaxed in r²SCAN+rVV10. RPBE, rev-vdW-DF2 and HSE06 are single points on the r²SCAN+rVV10 structures and lattice, and of those only rev-vdW-DF2 has dispersion. The cell keeps the untreated lattice, so a modified layer can be strained. Energies have no zero-point, thermal or spin–orbit terms, and none is a barrier. Each slab's energy had a search for lower electronic states, spin-polarised ones included (a lighter one in HSE06). Each gas is the lowest of a few shapes, in each functional's own lowest spin, which needn't be the measured ground state.", "starting_surface": "H₁₂N₄₈Si₃₆, over 132.4 Å². The slab was cut from the bulk crystal, with six planes of Si. Its lowest layers are held at the bulk's places, and their cut bonds are capped with H. Its top was annealed with the learned potential PET-MAD-S 1.6, and r²SCAN+rVV10 then chose among several forms. This is the cleaved face, on which half of the threefold Si atoms have sunk towards a fourth N. It has states in the gap.", "search": "Basin hopping with short anneals, on the learned potentials PET-MAD-XS and PET-MAD-S (1.6), which have no spin, tried 7,630 structures, with the added atoms on the surface, in its bonds and beneath it. From the lowest, 200 more were tried on another learned potential. The lowest structures with other added elements were also tried here, first on a learned potential. The surface's own atoms could move, but none was added or lost. A structure didn't count if a molecule had come off (but for a hydride that hydrogen bonds hold), if two like added atoms had bonded, if one lay among the held atoms, or if it stood over 6 Å above the starting top. DFT calculated 20 of them and relaxed 16, with PET-MAD-S choosing the optimiser's steps. The lowest in this cell needn't be the real surface's form, nor one that it can reach.", "known_errors": "This surface's values haven't been checked against measurements. On elemental metals, r²SCAN+rVV10 overbound 14 measured adatoms by a mean 12% of their bonds (0.41 eV), and RPBE erred by 5%. Against nine measured enthalpies of reactions among main-group gases, the bare electronic energies were off by a mean 2% (0.16 eV) in r²SCAN+rVV10, 8% in RPBE, 5% in rev-vdW-DF2 and 2% in HSE06. Against four of tungsten's fluorides, which also lack spin–orbit coupling, r²SCAN+rVV10 overbound by a mean 7% (0.9 eV). Removal energies haven't been checked against measurements, and aren't etch rates. They can jump by several eV between coverages, with how well the hole heals. Of about 1,600 whose remaining atoms another calculation also reached, a fifth were over 10% lower with the rest in its lowest known form. RPBE's removal energies can be far below the others'. In one test each on Si, TiN and HfO₂, relaxing the slabs in RPBE at its own volume raised them by 1, 5 and 19% (up to 0.65 eV), which closed under a fifth of that difference. A second search, twice as hard and from another seed, ended over 0.05 eV a cell above or below the first in 3 of 78 plain overlayers, and in 33 of 76 rebuilt layers. Those 33 differed by a median 3% of the mean reaction energy (0.04 eV), and four by over 10%. On the same structures and one k-point, VASP differed from our DFT code by a mean 0.7% in both 173 reaction energies (0.01 eV) and 100 removal energies (0.03 eV). Lower structures can still have been missed. A rebuilt layer's shift of levels depends on the structure that its search ended in, which all the methods share. In 76 such layers a second search moved it by a mean 22% (0.24 eV) in r²SCAN+rVV10, and by up to 2 eV, with a change of sign. It moved 78 plain overlayers' shifts by a mean 4%, and seven of those by 0.05 to 0.5 eV.", "lowest_structure_in_r²SCAN+rVV10": "Back bonds broken in the cell: 3. Added atoms that lie beneath a neighbour, other than H on N, O or a halogen: 0. Still whole: 0 of the 3 HF.", "reaction_energies_eV (negative is downhill)": [{"reaction": "HF(g) → HF(surface, split or whole)", "mean_from_the_starting_surface": {"r²SCAN+rVV10": -4.93, "RPBE": -4.28, "rev-vdW-DF2": -4.58, "HSE06": -4.79}, "methods_on_its_sign": "they agree", "mean_from_2_to_3_in_the_cell": {"r²SCAN+rVV10": -5.01, "RPBE": -4.39, "rev-vdW-DF2": -4.68, "HSE06": -4.87}}], "the_modified_layer": {"about": "All in r²SCAN+rVV10, as means over each group. For the surface's own atoms, two numbers are the values before and after the modification. Bonds are judged by distance. A back bond joins two of the starting surface's atoms, other than H and terminal groups, and counts as broken once it's 25% longer or another atom has gone into it. ICOHP (more negative for a stronger covalent bond, and not a bond energy) and the bond order ICOBI come from our DFT code's own, still provisional projection, and compare only between bonds of the same elements. Bader's charges are left out where their basins are in doubt. Löwdin's depend on the projection, and show only trends.", "added_atoms": [{"atoms": "3 F, bonded to 1 Si", "height_over_those_Å": 1.58, "Bader_charge_e": -0.87, "Löwdin_charge_e": -0.47, "F–Si": {"length_Å": 1.582, "ICOHP_eV": -8.84, "ICOBI": 0.67}}, {"atoms": "3 H, bonded to 1 N", "height_over_those_Å": 0.79, "Bader_charge_e": 0.44, "Löwdin_charge_e": 0.35, "H–N": {"length_Å": 1.015, "ICOHP_eV": -8.61, "ICOBI": 0.82}}], "lowest_and_highest_added_atom_over_the_starting_top_Å": [0.73, 1.99], "mean_distance_to_the_nearest_like_added_atom_Å": {"F": 5.81, "H": 5.8}, "the_surface's_atoms": [{"atoms": "3 N, bonded to 1 H of the added atoms", "rise_Å": -0.05, "Bader_charge_e": [-2.28, -2.03], "change_of_Löwdin_charge_e": 0.05, "back_bonds_an_atom": {"before": 2.0, "kept": 2.0}, "kept_back_bonds": {"to": "Si", "length_Å": [1.614, 1.692], "ICOHP_eV": [-10.63, -8.64], "ICOBI": [1.145, 0.839]}}, {"atoms": "3 Si, bonded to 1 F of the added atoms", "rise_Å": 0.48, "Bader_charge_e": [3.12, 3.27], "change_of_Löwdin_charge_e": 0.15, "back_bonds_an_atom": {"before": 3.0, "kept": 3.0}, "kept_back_bonds": {"to": "N", "length_Å": [1.644, 1.716], "ICOHP_eV": [-9.75, -8.34], "ICOBI": [1.032, 0.798]}}], "broken_back_bonds_in_the_cell": 3}, "levels_eV": {"about": "The edges are the highest filled and lowest empty levels on the mesh, from the vacuum over the top face. The whole slab's are often states of its untreated back, so the upper half's take only levels with a third or more of their weight above about the starting slab's middle, and can jump by 1 eV or more as a level crosses that share. They are a thin slab's, which may be surface states, and aren't the bulk's ionisation energy or electron affinity.", "edges": {"r²SCAN+rVV10": {"before": {"whole_slab": [-5.14, -3.24], "upper_half": [-5.14, -3.24]}, "after": {"whole_slab": [-5.77, -2.74], "upper_half": [-5.77, -2.74]}}, "HSE06": {"before": {"whole_slab": [-5.7, -2.94], "upper_half": [-5.7, -2.94]}, "after": {"whole_slab": [-6.39, -2.46], "upper_half": [-6.39, -2.46]}}}, "rise_of_the_vacuum_level_over_the_held_atoms'_potential": {"r²SCAN+rVV10": -0.29, "RPBE": -0.25, "rev-vdW-DF2": -0.27, "HSE06": -0.28}}, "other_structures": {"others_that_r²SCAN+rVV10_relaxed_to_within_0.01_to_0.2_eV_a_cell": 2}, "structure": {"about": "Relaxed in r²SCAN+rVV10, in Cartesian Å, and without its 36 deepest atoms.", "cell": [[11.558, 0.0, 0.0], [-1.572, 11.451, 0.0], [0.0, 0.0, 26.0]], "added": ["F 1.26 9.14 10.37", "F 5.64 5.32 10.37", "F 10.02 1.50 10.37", "H 2.38 2.83 9.12", "H 9.57 6.65 9.12", "H 5.20 10.46 9.11"], "others": ["Si 5.67 5.37 8.79", "Si 1.30 9.19 8.79", "Si 10.05 1.56 8.79", "N -0.25 5.25 8.38", "N 6.94 9.07 8.38", "N 4.13 1.44 8.38", "N 4.79 10.96 8.33", "N 9.16 7.14 8.33", "N 1.98 3.33 8.33", "N 2.93 8.88 8.31", "N 7.31 5.07 8.31", "N 0.13 1.25 8.31", "N 5.14 6.93 8.28", "N 0.76 10.75 8.28", "N 9.52 3.11 8.28", "Si -0.83 11.16 8.16", "Si 7.92 3.53 8.16", "Si 3.54 7.34 8.16", "N 0.26 8.02 8.14", "N 4.64 4.20 8.14", "N 9.01 0.38 8.14", "N 9.63 9.93 8.08", "N 6.82 2.30 8.08", "N 2.45 6.12 8.08", "Si 7.90 10.20 7.71", "Si 0.72 6.38 7.71", "Si 5.09 2.56 7.71", "Si 7.38 0.69 7.67", "Si 10.18 8.32 7.67", "Si 3.00 4.50 7.67", "Si 6.15 8.09 7.36", "Si 3.34 0.45 7.36", "Si 10.52 4.27 7.36", "Si 3.88 9.97 7.29", "Si 8.26 6.16 7.29", "Si 1.08 2.34 7.29", "N 4.86 8.85 6.38", "N 9.24 5.03 6.38", "N 2.06 1.22 6.38", "N 2.76 10.86 6.35", "N 7.14 7.05 6.35", "N -0.04 3.23 6.35", "N 10.06 8.23 5.95", "N 2.87 4.41 5.95", "N 7.25 0.59 5.95", "N 7.88 10.16 5.94", "N 0.70 6.34 5.94", "N 5.08 2.52 5.94", "Si 6.14 1.52 5.00", "Si 6.75 11.06 5.00", "Si 3.95 3.42 5.00", "Si 8.94 9.15 5.00", "Si -0.43 7.24 5.00", "Si 1.76 5.33 5.00", "Si 2.61 10.73 4.63", "Si 4.80 8.82 4.63", "Si 2.00 1.19 4.63", "Si 6.99 6.91 4.63", "Si 9.18 5.00 4.63", "Si -0.19 3.10 4.63"]}, "run_times": ["r²SCAN+rVV10 relaxation of the starting surface in our DFT code, with other functionals' single points (96 atoms): 328 s on 16 vCPUs (AMD EPYC).", "r²SCAN+rVV10 relaxations of a gas in our DFT code, with other functionals' single points (2 atoms): 1,851 s on 8 vCPUs (AMD EPYC).", "relaxations with the treatment undone, on the learned potential PET-MAD-S (1.6): 36 s on 16 vCPUs (AMD EPYC).", "HSE06 single points in our DFT code, from r²SCAN+rVV10's states, 2 runs (96 to 102 atoms): 312 to 635 s each on 32 vCPUs (AMD EPYC, Intel Xeon).", "basin hopping on the learned potentials PET-MAD-XS and PET-MAD-S (1.6), 2 runs (102 atoms): 1,252 to 1,545 s each on 16 vCPUs (AMD EPYC).", "random changes to structures, with no calculation: 7 s on 4 vCPUs (AMD EPYC).", "relaxations with a learned potential, and not DFT, 3 runs (102 atoms): 1 to 8 s each on one shared H100.", "r²SCAN+rVV10 relaxations of a coverage's candidates in our DFT code, with other functionals' single points (102 atoms): 1,679 s on 16 vCPUs (AMD EPYC).", "a look for atoms to remove, on the learned potential PET-MAD-S (1.6): 1 s on 16 vCPUs (AMD EPYC)."]}